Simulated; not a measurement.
{"formula": "Y2Hf3Ge4", "space_group": "P4_12_12", "property": "electric field gradients and quadrupole couplings", "method": {"name": "r²SCAN", "program": "dft", "known_error": "In our tests on 74 crystals, none a known magnet or with a U, 83 quadrupole couplings lay typically 10% from the measured ones, but small ones can be far off, and in four salts with nearly degenerate d orbitals Fe's Mössbauer splittings were mostly 1.6 to 3 times too large."}, "notes": ["The gradients are for atoms at rest. Vzz is the tensor's principal value of largest size. A coupling is the size of eQVzz/h, for the isotope's tabulated quadrupole moment Q (Stone, IAEA, INDC(NDS)-0833, 2021). A site's number counts its element's sites in the structure's order.", "Spin–orbit coupling is left out, which can move the gradients at and beside Hf. In our tests it moved some heavy elements' by next to nothing, and Bi's in Bi₂Se₃ by over half.", "The gradients are those of the magnetic state, whose order, uneven filling of the orbitals or slight distortion can give a site a gradient or an asymmetry that the structure's symmetry forbids. Where it makes a site's atoms differ, the largest is given. An NQR line leaves out the hyperfine field of that order, which would split it."], "caution": "Some of these results are doubtful; see the notes after them.", "structure": {"cell": {"a": 7.374, "c": 13.513}, "sites": [["Y", "8b", -0.0003, 0.3388, 0.0316], ["Hf", "4a", 0.6693, 0.6693, 0], ["Hf", "8b", 0.0042, 0.16, 0.6252], ["Ge", "8b", 0.0334, 0.703, 0.9316], ["Ge", "8b", 0.1307, 0.1986, 0.8237]], "relaxed_in": "r²SCAN", "starting_structure": "a calculated one from the Materials Cloud three-dimensional crystals database, as copied in the data set Massive Atomic Diversity"}, "values": {"sites": {"Y": {"Vzz_1e21_V_per_m2": -2.2, "asymmetry": 0.16}, "Hf1": {"Vzz_1e21_V_per_m2": 11.5, "asymmetry": 0.2, "isotope": "177Hf", "quadrupole_coupling_size_MHz": 935, "highest_NQR_line_MHz": 200}, "Hf2": {"Vzz_1e21_V_per_m2": 9.07, "asymmetry": 0.35, "isotope": "177Hf", "quadrupole_coupling_size_MHz": 739, "highest_NQR_line_MHz": 156}, "Ge1": {"Vzz_1e21_V_per_m2": 8.47, "asymmetry": 0.44, "Vzz_axis": "at 58° to its shortest bond (to Hf)", "isotope": "73Ge", "quadrupole_coupling_size_MHz": 40.2, "highest_NQR_line_MHz": 6.59}, "Ge2": {"Vzz_1e21_V_per_m2": 6.7, "asymmetry": 0.98, "isotope": "73Ge", "quadrupole_coupling_size_MHz": 31.8, "highest_NQR_line_MHz": 4.86}}}, "ground_state": {"method": "r²SCAN", "program": "dft", "energy_above_hull_meV_per_atom": 0, "magnetic_order": "ferromagnetic", "kind_of_order_is_decided_in_this_method": false}, "notes_on_the_results": {"notes": ["By Löwdin's projections, Ge1's p orbital along the axis of Vzz holds 0.94 electrons, and the two across it 1.11 each on average; Ge2's p orbital along the axis of Vzz holds 0.96 electrons, and the two across it 1.11 each on average. These counts move charge from anions to cations, so they compare only between sites with like neighbours, and to about 0.03 electron. In our tests an imbalance of under 0.2 electron followed the gradient poorly.", "At Y, Hf1 and Hf2, a coarser mesh of k-points may change the gradient by up to a quarter, or by 0.04 × 10²¹ V/m² where it is small.", "Where the asymmetry is near 1, Vzz's sign and axis say little.", "The remaining notes are on the crystal's structure and ground state.", "The magnetic order is undecided, since the lowest states are too close to rank with confidence. DFT often gives a metal weak moments that the real one lacks, so this one's may not be real."]}, "run_times": {"this_property": ["r²SCAN single point with electric field gradients, 2 runs (36 atoms, spin-polarised): 4.9 min (64 k-points) and 8.4 min (150 k-points) on 16 vCPUs (AMD EPYC).", "r²SCAN single point (36 atoms, 128 k-points, spin-polarised): 9.7 min on 16 vCPUs (AMD EPYC).", "Together these used 6.1 vCPU-hours."]}}